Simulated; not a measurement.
{"film": "amorphous In–Ga–Zn oxide (In:Ga:Zn = 2:3:1)", "defect": "an oxygen vacancy", "method": "Plane-wave PAW DFT in VASP 6.6.1, with the potentials In_d, Ga_d_GW, Zn, O and H, at 450 eV, in a periodic amorphous cell of about 72 metal atoms, made self-consistent at the one k-point (¼, ¼, ¼). Each run begins with a rough one in PBEsol, which in a charged cell gives a BRMIX warning, as it starts from neutral atoms. Every run is a single point at a structure that r²SCAN relaxed in our DFT code, in a cell that a learned potential had quenched. A defect's structure is a minimum from a search about one site. It needn't be the lowest there, nor its charge the stable one. The cell has one defect for about 100 O, and a uniform background cancels any charge. Its O are matched to the perfect film's by the least movement, which also names any vacant site, and a distance from the defect is from the nearest of that site and its H. The O K edge is the absorption of X-rays by one O's 1s electron, in the dipole approximation, as the mean of three polarisations. The cell is made self-consistent, without spin, with a whole 1s electron or half of one taken from that O and from the cell, in the meta-GGA r²SCAN or LAK. With that density held, the empty levels are found at four special k-points. A line's energy is its level, plus the cost in total energy of the whole hole in the same functional, plus one constant for each method, which puts crystalline ZnO's highest peak at 537.6 eV, the median of seven published spectra, which span 1.1 eV. Lines are Gaussians, 1 eV wide at half height, and there are no vibrations or excitations of a second electron. Everything is for 528 to 548 eV. The edge is where the cross-section first reaches 0.25 Mb, the mean energy is weighted by it, and a peak is a maximum that stands out by 3% of the highest. An initial-state shift is the depth of r²SCAN's 1s level with no hole, less the mean in the perfect cell. For that, the levels of the half of the atoms that lie furthest from the defect are aligned with the perfect cell's. The O is the hydroxyl's, or at a vacancy the one within 4 Å whose level the vacancy changes most, up or down. It's compared with the O at the same site of the perfect film. A film's spectrum would be the mean over all its O. The initial-state shifts aren't corrected for the charged defect's periodic images or background. In, Ga and Zn count as bonded to O within 2.65, 2.35 and 2.5 Å, and to H within 2.45, 2.2 and 2.25, and H to O within 1.3.", "film's_making": "The film is modelled by 8 cubic, periodic and stoichiometric cells of 174 atoms, with no surface and no hydrogen of their own. A learned potential cooled each from a melt, at 10 K/ps from 1,900 to 700 K, at no pressure. r²SCAN relaxed the cells to zero pressure, though a cube keeps a shear stress of about 1 GPa, and aged them: it put a vacancy (neutral, and +2) or a proton at each O, or a hydride beside each metal atom, relaxed, undid that and relaxed again, and kept any form that was over 0.04 eV lower with no O–O or metal–metal bond. A wider search can still find lower ones. A sputtered or ALD film isn't made so, and its structure may differ.", "known_errors": "At three sites in r²SCAN with a whole hole, a 3×3×3 mesh in place of the four k-points changed the cross-section by 1% on average, and moved the edge and peaks by at most 0.1 eV, though a faint peak can come or go. No larger cell was tried, and no second code has repeated a spectrum.", "lab_check": "Six measured peaks of crystalline β-Ga₂O₃, In₂O₃ and Mg(OH)₂ were compared with our nearest ones. On the scale that we had fixed beforehand, from the highest peaks of ZnO and MgO, r²SCAN's with a whole hole were 1.0 eV off on average, or 30% of the peaks' spacing, which misses our bar of 15%. That matched different peaks of MgO, so after seeing the spectra we set the scale here on ZnO alone. On it the miss is 0.5 eV (15%) with a whole hole in either functional, which is no fresh test. Half a hole does as well on the oxides, but gives no separate first peak in the hydroxide. The heights weren't checked, and we found no measured spectrum of a film like these or of a defect.", "series": "O K edges: oxygen vacancies in amorphous In–Ga–Zn oxide (In:Ga:Zn = 2:3:1)", "cell": {"name": "cell 3, site 169", "atoms_with_no_defect": "In24 Ga36 Zn12 O102", "side_Å": 12.95, "film's_density_g/cm³": 5.81}, "charge": "+2", "metals_about_the_vacant_site_in_the_perfect_film": "InGa2", "atoms_within_4_Å_of_the_defect_or_described_below,_by_their_numbers_in_this_cell,_xyz_in_Å": "the vacant site: 0.00 0.00 0.00; O 172: 0.04 1.06 -1.03; Ga 54: -0.85 -0.44 -1.68; In 9: -0.21 -1.47 1.33; Ga 42: -0.84 1.94 0.42; O 152: -1.59 -1.53 -0.41; O 161: 0.92 -0.03 2.39; O 147: -2.45 0.99 0.19; O 111: 1.28 -2.47 0.14; In 12: 2.03 1.73 -1.21; O 151: 0.79 2.63 1.06; O 107: 0.27 -1.56 -2.69; O 115: 2.86 -0.31 -1.48; O 160: -2.05 -0.68 2.59; Ga 45: -3.31 -0.18 1.29; In 3: 2.13 -2.22 -1.80; O 158: -1.93 0.13 -3.07; In 17: 2.38 1.62 2.31; O 119: 3.40 1.52 0.40; O 155: -1.73 3.51 0.00; O 89: -1.11 -3.24 1.97", "about_this_form": ["The film doesn't go back once this defect is undone, so its changes include a lasting rearrangement."], "O": "atom 172", "is": "the most changed O within 4 Å", "neighbours_(and_how_many_O_each_metal_has)": "Ga at 1.86 Å (4 O), Ga at 1.91 Å (4 O), In at 2.10 Å (5 O)", "from_the_defect_Å": 1.48, "in_the_perfect_film": "Ga at 1.96 Å (5 O), In at 2.10 Å (6 O), In at 2.28 Å (6 O), In at 2.37 Å (6 O)", "moved_from_there_Å": 1.13, "initial-state_shift_in_r²SCAN_eV": 0.81, "of_which_the_change_from_the_perfect_film_eV": 0.96, "absorption_in_the_perfect_film": {"cross-section_in_Mb_at_every_0.5_eV_from_528_eV": {"r²SCAN, whole hole": "0.00 0.00 0.00 0.00 0.00 0.01 0.05 0.14 0.30 0.61 0.90 1.01 0.86 0.64 0.58 0.66 0.80 0.82 0.70 0.70 0.83 0.92 0.87 0.80 0.68 0.56 0.51 0.45 0.35 0.28 0.26 0.24 0.23 0.22 0.23 0.26 0.27 0.32 0.40 0.46 0.48", "r²SCAN, half a hole": "0.00 0.00 0.00 0.00 0.01 0.03 0.07 0.16 0.34 0.63 0.95 1.05 0.90 0.73 0.66 0.62 0.70 0.81 0.80 0.89 1.08 1.13 1.06 1.01 0.93 0.84 0.75 0.58 0.44 0.37 0.33 0.29 0.26 0.26 0.28 0.29 0.31 0.37 0.44 0.48 0.50", "LAK, whole hole": "0.00 0.00 0.00 0.00 0.00 0.02 0.07 0.16 0.33 0.61 0.86 0.95 0.82 0.63 0.59 0.66 0.78 0.76 0.66 0.67 0.79 0.87 0.83 0.77 0.67 0.55 0.50 0.45 0.35 0.28 0.26 0.25 0.23 0.23 0.24 0.26 0.28 0.31 0.38 0.45 0.47"}, "peaks_in_eV_(and_Mb)": {"r²SCAN, whole hole": "533.4 (1.01), 536.3 (0.84), 538.5 (0.92)", "r²SCAN, half a hole": "533.4 (1.05), 538.4 (1.14)", "LAK, whole hole": "533.4 (0.96), 536.2 (0.80), 538.5 (0.87)"}, "edge_eV": {"r²SCAN, whole hole": 531.87, "r²SCAN, half a hole": 531.79, "LAK, whole hole": 531.81}, "mean_energy_eV": {"r²SCAN, whole hole": 538.38, "r²SCAN, half a hole": 538.57, "LAK, whole hole": 538.39}}, "absorption_with_the_defect": {"cross-section_in_Mb_at_every_0.5_eV_from_528_eV": {"r²SCAN, whole hole": "0.00 0.00 0.00 0.00 0.00 0.00 0.00 0.01 0.07 0.29 0.67 0.95 0.97 0.84 0.86 1.00 1.00 0.88 0.79 0.75 0.75 0.72 0.64 0.54 0.52 0.57 0.55 0.49 0.45 0.40 0.37 0.35 0.32 0.28 0.30 0.35 0.39 0.38 0.35 0.35 0.36", "r²SCAN, half a hole": "0.00 0.00 0.00 0.00 0.00 0.00 0.01 0.05 0.15 0.33 0.60 0.85 0.87 0.72 0.78 1.10 1.16 1.01 0.89 0.86 0.89 0.94 0.89 0.75 0.74 0.75 0.68 0.66 0.62 0.53 0.47 0.41 0.36 0.34 0.38 0.43 0.42 0.40 0.38 0.40 0.43", "LAK, whole hole": "0.00 0.00 0.00 0.00 0.00 0.00 0.00 0.02 0.09 0.34 0.73 0.95 0.93 0.80 0.83 1.00 0.99 0.84 0.74 0.68 0.71 0.69 0.62 0.54 0.52 0.56 0.54 0.48 0.44 0.38 0.35 0.35 0.32 0.28 0.29 0.36 0.39 0.38 0.35 0.34 0.35"}, "peaks_in_eV_(and_Mb)": {"r²SCAN, whole hole": "533.7 (0.99), 535.7 (1.03), 540.6 (0.57), 546.1 (0.39)", "r²SCAN, half a hole": "533.8 (0.90), 535.8 (1.18), 538.6 (0.94), 545.6 (0.44)", "LAK, whole hole": "533.6 (0.96), 535.7 (1.02), 540.6 (0.56), 546.1 (0.39)"}, "edge_eV": {"r²SCAN, whole hole": 532.43, "r²SCAN, half a hole": 532.3, "LAK, whole hole": 532.37}, "mean_energy_eV": {"r²SCAN, whole hole": 538.66, "r²SCAN, half a hole": 538.96, "LAK, whole hole": 538.64}}, "change_from_the_perfect_film_eV": {"edge": {"r²SCAN, whole hole": 0.56, "r²SCAN, half a hole": 0.51, "LAK, whole hole": 0.56}, "mean energy": {"r²SCAN, whole hole": 0.28, "r²SCAN, half a hole": 0.39, "LAK, whole hole": 0.25}}, "run_times": ["r²SCAN ground state, with core levels and field gradients, in VASP, 2 runs (173 to 174 atoms): 784 to 808 s each on 16 vCPUs (AMD EPYC).", "r²SCAN single point with a core hole, and its absorption at that density, in VASP, 2 runs (173 to 174 atoms): 1,929 to 3,372 s each on 16 vCPUs (AMD EPYC, Intel Xeon).", "r²SCAN single point with half a core hole, and its absorption at that density, in VASP, 2 runs (173 to 174 atoms): 1,593 to 3,674 s each on 16 vCPUs (AMD EPYC, Intel Xeon).", "LAK single point with a core hole, and its absorption at that density, in VASP, 2 runs (173 to 174 atoms): 2,038 to 5,251 s each on 16 vCPUs (AMD EPYC, Intel Xeon).", "LAK ground state, with core levels and field gradients, in VASP, 2 runs (173 to 174 atoms): 747 to 927 s each on 16 vCPUs (AMD EPYC, Intel Xeon)."]}